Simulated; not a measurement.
{"formula": "HfZrSb", "space_group": "P4/nmm", "property": "optical response and colour of a metal", "method": {"name": "r²SCAN", "program": "dft", "known_error": "In our tests on 21 metals, its reflectance near 633 nm missed the measured one by 4 percentage points in the median, but by 19 to 28 in copper, TiN and AuAl₂, and in an earlier test by 38 in VN."}, "notes": ["The spectrum is that of independent particles, without local fields or spin–orbit coupling. The free electrons' damping isn't calculated, but taken as 0.1 eV. The transitions between bands are smeared by 0.1 eV, and their lifetimes, which would smooth peaks and dips, are left out.", "A reflectance is a flat surface's at normal incidence, and the colour is that of its mirror reflection in daylight. They and ε are means over polarisations. The film is free-standing and has that mean ε, and the sunlight is AM1.5G. The sphere is far smaller than the wavelength, and a value for a range is a mean over photon energy.", "The lowest plasmon is taken as the first energy at which ε₁ rises through zero with an ε₂ under 2, or under 5 if that zero is sharp. The strongest peak of energy loss can lie far higher. Over 8 eV ε₁ often grazes zero, so the plasmon can be many eV wide, and another zero could have counted. Its energy hasn't been tested against measurement."], "values": {"unscreened_plasma_energy_of_free_electrons_eV": 4.04, "least_unscreened_plasma_energy_over_polarisations_eV": 2.49, "polarisation_of_plasmon_and_onset": "across c", "lowest_plasmon_eV": 17.65, "interband_onset_eV": null, "reflectance_percent": {"450 nm": 51, "550 nm": 51, "633 nm": 52, "650 nm": 51}, "permittivity_at_633_nm": {"ε1": 3.3, "ε2": 21}, "interband_ε2": {"0.5 eV": 52, "0.75 eV": 29, "1 eV": 27, "1.25 eV": 23, "1.5 eV": 17, "2 eV": 20, "3 eV": 13, "5 eV": 9.5}, "colour_CIELAB": {"L*": 76, "a*": 1, "b*": 0, "C*": 1}, "sunlight_absorbed_by_an_opaque_piece_percent": 45, "daylight_through_a_10_nm_film_percent": 24, "width_of_hyperbolic_range_eV": 0.0, "absorption_of_a_small_sphere_in_water_um2_per_um3": {"400 to 700 nm": 15, "700 to 1350 nm": 6.4}, "mean_interband_ε2_from_800_to_2500_nm": 27}, "structure": {"origin_choice": 2, "cell": {"a": 4.079, "c": 8.041}, "sites": [["Hf", "2a", 0.75, 0.25, 0], ["Zr", "2c", 0.25, 0.25, 0.3636], ["Sb", "2c", 0.25, 0.25, 0.7301]], "relaxed_in": "r²SCAN", "starting_structure": "a calculated one from the Alexandria database"}, "ground_state": {"method": "r²SCAN", "program": "dft", "energy_above_hull_meV_per_atom": 15, "magnetic_order": "none"}, "notes_on_the_results": {"notes": ["The free electrons' plasma energy is 4.04 eV (4.6 across c and 2.5 along c). The plasmon is given for light polarised across c, where the crystal conducts best. That polarisation's ε₁ first rises through zero at 1.46 eV, but with an ε₂ of 16 that is too damped to count as a plasmon. The lowest zero that is sharp, or has little loss, is the plasmon at 17.65 eV.", "Up to 8 eV, the mean ε₂ of the transitions between bands has a local peak of 12 at 5.5 eV. For light polarised across c, the ε₂ of the transitions between bands is already over 1 at 0.3 eV, the lowest energy that is looked at, so no onset is given. A clear window, in which it stays under 1 just above the plasmon, is looked for only where the plasmon lies under 5 eV.", "The absorption of a small sphere of it in water has no strong, clear peak between 0.5 and 5 eV, but rises to 43 μm² per μm³ by 5 eV. The sphere's plasmon needs ε₁ near −3.5 and a small ε₂.", "From 5.54 eV to 6.78 eV, ε₁ is negative for one polarisation and positive for another, and that is the widest of several such stretches. But to count as hyperbolic it has to be larger in size than ε₂ in both, and no such range is 0.05 eV wide. Within that stretch it comes nearest at 6.17 eV, where ε is −3.1 + 9.4i across c and 2.9 + 8.7i along c.", "The remaining notes are on the crystal's structure and ground state.", "Another structure of this formula, one from Alexandria in space group Pnma, lies 11 meV per atom below the crystal."]}, "run_times": {"this_property": ["r²SCAN single point with independent-particle optics (6 atoms, 432 k-points, 113 bands, k·p interpolation between the k-points): 77 s on 4 vCPUs (Intel Xeon)."]}}